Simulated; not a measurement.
{"formula": "BaNiZn2", "space_group": "Cmcm", "property": "relaxed structure and formation energy", "method": {"name": "r²SCAN", "program": "dft", "known_error": "On alloys and other crystals with few anions or none in our tests, it missed measured formation enthalpies by 0.05 eV per atom and volumes by 1.5% on average. Its competing phases and elements may have used one too. Put on one zero, their energies agreed within 0.13 meV per atom in nine of ten, but about one magnetic run in fifty ended in another state."}, "notes": ["A learned potential took the relaxation's first steps, and DFT finished it. No distortion of lower symmetry was looked for, except any that an order of spins or orbitals brings, so the crystal may be unstable against one.", "The hull is built from a list of measured and predicted phases of these elements, in the same method. Most of those were relaxed by a learned potential and then loosely by DFT, which in a few left the potential's cell as it was.", "In our tests the cohesive energies of 22 transition metals missed by 0.4 eV per atom on average, and a compound carries its elements' errors in proportion.", "The states at the Fermi level are averaged over about 0.1 eV.", "The formation energy is relative to bcc Ba, ferromagnetic fcc Ni and hcp Zn.", "Our list of phases has no other structure of this formula, so none was compared."], "structure": {"cell": {"a": 4.086, "b": 11.47, "c": 7.347}, "sites": [["Ba", "4c", 0, 0.041, 0.25], ["Ni", "4c", 0, 0.778, 0.25], ["Zn", "8f", 0, 0.3059, 0.0655]], "relaxed_in": "r²SCAN", "before_relaxation": {"source": "a calculated one from the Alexandria database", "space_group": "Cmcm", "cell": {"a": 4.124, "b": 11.53, "c": 7.506}, "sites": [["Ba", "4c", 0, 0.0431, 0.25], ["Ni", "4c", 0, 0.7729, 0.25], ["Zn", "8f", 0, 0.3098, 0.0647]]}}, "values": {"formation_energy_eV_per_atom": -0.215, "energy_above_hull_meV_per_atom": 9, "cohesive_energy_eV_per_atom": 2.62, "band_gap_eV": 0.0, "states_at_fermi_level_per_eV_per_atom": 0.53, "unenhanced_sommerfeld_coefficient_mJ_per_K2_per_mol_of_atoms": 1.24, "density_g_per_cm3": 6.3, "volume_Å3_per_atom": 21.52, "magnetic_order": "none", "dimensions_of_bonding": 3, "is_polar": false, "nearest_neighbours_Å": {"Ni–Zn": 2.47, "Ba–Ni": 3.02}, "neighbours": {"Ba": "3 Ni (1 at 3.02 and 2 at 3.40 Å), 10 Zn (2 at 3.33, 4 at 3.55 and 4 at 3.65 Å) and 2 Ba at 3.79 Å", "Ni": "6 Zn (4 at 2.47 and 2 at 2.51 Å) and 3 Ba (1 at 3.02 and 2 at 3.40 Å)", "Zn": "3 Ni (2 at 2.47 and 1 at 2.51 Å), 3 Zn (2 at 2.60 and 1 at 2.71 Å) and 5 Ba (1 at 3.33, 2 at 3.55 and 2 at 3.65 Å)"}, "lowest_mixture_of_other_formulas": [{"formula": "BaNi2Zn3", "space_group": "Cmcm", "share_of_atoms": 0.75, "formation_energy_eV_per_atom": -0.235, "structure_is_from": "OQMD"}, {"formula": "Ba2Zn3", "space_group": "Immm", "share_of_atoms": 0.156, "formation_energy_eV_per_atom": -0.215, "structure_is_from": "Alexandria"}, {"formula": "Ba2Zn", "space_group": "I4/mmm", "share_of_atoms": 0.094, "formation_energy_eV_per_atom": -0.149, "structure_is_from": "the Materials Project"}], "energy_above_that_mixture_meV_per_atom": 9}, "notes_on_the_results": {"notes": ["No lower state came from starting with parallel or opposed spins."]}, "run_times": {"relaxation_and_ground_state": ["The learned potential PET-OMat, first guess at the structure, which DFT may not use (8 atoms): 14 s on 4 vCPUs (AMD EPYC).", "r²SCAN single point, 9 runs (8 atoms): from 12 s (240 k-points, light settings) to 42 s (225 k-points, spin-polarised, light settings) on 4 vCPUs (AMD EPYC), summing to 3.6 min.", "r²SCAN single point, 4 runs (16 atoms, spin-polarised, light settings): from 13 s (120 k-points) to 18 s (150 k-points) on 16 vCPUs (AMD EPYC), summing to 60 s.", "r²SCAN relaxation (8 atoms, 240 k-points, 5 steps): 12 s on 16 vCPUs (AMD EPYC).", "r²SCAN single point with band energies (8 atoms, 300 k-points, bands at 244 k-points): 17 s on 16 vCPUs (AMD EPYC).", "Together these used 39 vCPU-minutes."]}}